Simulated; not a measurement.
{"material": "Ag(111) on RuO₂(101) (rutile structure)", "family": "metal films on metallic oxides", "design": {"metal": "Ag(111)", "substrate": "RuO2(101)"}, "interface": "Ag(111) on RuO₂(101) (rutile structure)", "metal_structure": "fcc", "model": "A clean film on a clean face, at 0 K. It is strained to a common cell with at least six of its atoms to a layer, and never to a smaller one or a multiple of that, even where the two lattices match, so it usually meets the face at many different sites. The work of adhesion is the work to part them, or twice the metal's surface energy if that is less. The contact angle follows from it by the Young–Dupré equation.", "method": "r²SCAN+rVV10 with PAW at 450 eV, in the DFT code. The learned potential PET-MAD searched for the face's reconstruction and the film's placing, and DFT relaxed the lowest that it found, with the ceramic's lower half held and the film's outer layers rigid. There is no dipole correction. Each material's crystal and surface energy, and an insulator's band edges, were calculated once beforehand, and aren't among this design's timed runs.", "check_against_measurements": {"summary": "No measurement of wetting was found for these crystals, so the values are unchecked. On insulating oxides and halides, the same method's changes were 0.73 J/m² off, against 0.84 for predicting none.", "properties": {}}, "known_limit": "There is no Hubbard U, and no spin unless the metal is a magnet, so the oxide's metal ions at the cut face may be poorly described.", "work_of_adhesion_J_per_m2": 1.31, "work_to_part_J_per_m2": 1.31, "work_to_part_before_sides_relax_J_per_m2": 1.5, "work_to_part_by_PET_MAD_J_per_m2": 0.8, "given_back_as_sides_relax_J_per_m2": {"film": 0.04, "ceramic": 0.14}, "contact_angle_degrees": 87, "metal_surface_energy_J_per_m2": 1.24, "ceramic_surface_energy_mean_of_both_faces_J_per_m2": 1.82, "first_layer_above_highest_ceramic_atom_angstrom": 1.94, "first_layer_to_nearest_ceramic_atom": {"Ag–O": {"least_angstrom": 2.2, "mean_angstrom": 2.46, "film_atoms": 13, "film_atoms_near_the_least": 11, "near_means_within_angstrom": 0.35}, "Ag–Ru": {"least_angstrom": 2.86, "mean_angstrom": 3.08, "film_atoms": 13, "film_atoms_near_the_least": 11, "near_means_within_angstrom": 0.35}}, "in_the_top_angstrom_of_a_cell_of_the_bare_face": "2 O and 2 Ru", "area_angstrom2": 97.2, "film_principal_strains": [0.047, -0.0071], "angle_as_laid_between_film_shortest_in_plane_bond_and_face_shortest_repeat_degrees": 16.9, "k_mesh": [3, 3, 1], "crystals": ["RuO₂ is indexed in P42/mnm, with a = 4.467 Å, c = 3.104 Å, as DFT relaxed it. It started from the Crystallography Open Database's entry 9007541, which PET-MAD relaxed first."], "structure_relaxed_by_PET_MAD": {"cell_angstrom": [[-5.439, 8.934, 0.0], [-5.439, -8.934, 0.0], [0.0, 0.0, 29.173]], "elements": ["O", "O", "O", "O", "O", "O", "O", "O", "Ru", "Ru", "Ru", "Ru", "Ru", "Ru", "Ru", "Ru", "O", "O", "O", "O", "O", "O", "O", "O", "O", "O", "O", "O", "O", "O", "O", "O", "Ru", "Ru", "Ru", "Ru", "Ru", "Ru", "Ru", "Ru", "O", "O", "O", "O", "O", "O", "O", "O", "O", "O", "O", "O", "O", "O", "O", "O", "Ru", "Ru", "Ru", "Ru", "Ru", "Ru", "Ru", "Ru", "O", "O", "O", "O", "O", "O", "O", "O", "O", "O", "O", "O", "O", "O", "O", "O", "Ru", "Ru", "Ru", "Ru", "Ru", "Ru", "Ru", "Ru", "O", "O", "O", "O", "O", "O", "O", "O", "Ag", "Ag", "Ag", "Ag", "Ag", "Ag", "Ag", "Ag", "Ag", "Ag", "Ag", "Ag", "Ag", "Ag", "Ag", "Ag", "Ag", "Ag", "Ag", "Ag", "Ag", "Ag", "Ag", "Ag", "Ag", "Ag", "Ag", "Ag", "Ag", "Ag", "Ag", "Ag", "Ag", "Ag", "Ag", "Ag", "Ag", "Ag", "Ag", "Ag", "Ag", "Ag", "Ag", "Ag", "Ag", "Ag", "Ag", "Ag", "Ag", "Ag", "Ag", "Ag"], "positions_angstrom": [[-4.715, 7.638, 5.501], [-4.715, 3.171, 5.501], [-4.715, -5.763, 5.501], [-4.715, -1.296, 5.501], [-7.435, -0.942, 5.5], [-7.435, -5.409, 5.5], [-7.435, 3.525, 5.5], [-1.996, -0.942, 5.5], [-3.49, 4.348, 6.234], [-3.49, -0.119, 6.234], [-8.929, -0.119, 6.234], [-3.49, -4.586, 6.234], [-6.209, -2.117, 6.234], [-6.209, -6.584, 6.234], [-6.209, 2.35, 6.234], [-6.209, 6.817, 6.234], [-7.848, -3.133, 6.985], [-2.409, 1.334, 6.985], [-7.848, 1.334, 6.985], [-2.409, -3.133, 6.985], [-5.129, 5.364, 6.985], [-5.129, 0.897, 6.985], [-5.129, -8.037, 6.985], [-5.129, -3.57, 6.985], [-6.439, -1.361, 7.987], [-6.439, -5.828, 7.987], [-6.439, 3.106, 7.987], [-0.999, -1.361, 7.987], [-9.158, -0.874, 7.987], [-3.719, 3.593, 7.987], [-3.719, -5.341, 7.987], [-3.719, -0.874, 7.987], [-5.311, 4.484, 8.744], [-5.311, 0.017, 8.744], [-10.75, 0.017, 8.744], [-5.311, -4.45, 8.744], [-8.031, -2.252, 8.743], [-2.591, 2.215, 8.743], [-8.031, 2.215, 8.743], [-2.591, -2.252, 8.743], [-4.193, 5.831, 9.532], [-4.193, 1.364, 9.532], [-9.632, 1.364, 9.532], [-4.193, -3.103, 9.532], [-6.912, -3.598, 9.532], [-1.473, 0.869, 9.532], [-6.912, 0.869, 9.532], [-6.912, 5.336, 9.532], [-8.207, -1.379, 10.52], [-2.766, 3.088, 10.524], [-8.207, 3.085, 10.519], [-2.771, -1.379, 10.518], [-5.488, -0.855, 10.518], [-5.49, -5.323, 10.52], [-5.488, 3.61, 10.52], [-5.488, 8.074, 10.52], [-7.093, -4.477, 11.324], [-1.652, -0.012, 11.311], [-7.089, -0.011, 11.315], [-7.091, 4.452, 11.318], [-4.369, 6.71, 11.323], [-4.369, 2.245, 11.32], [-4.371, -6.694, 11.312], [-4.374, -2.222, 11.318], [-5.978, -3.082, 12.074], [-5.974, -7.559, 12.066], [-5.963, 1.373, 12.083], [-5.965, 5.837, 12.087], [-8.689, -3.607, 12.088], [-3.246, 0.859, 12.086], [-8.69, 0.849, 12.074], [-3.257, -3.62, 12.061], [-10.001, -1.366, 13.09], [-4.566, 3.123, 13.077], [-4.571, -5.823, 13.064], [-4.571, -1.35, 13.077], [-7.285, -0.886, 13.067], [-7.292, -5.348, 13.094], [-7.294, 3.578, 13.075], [-1.849, -0.884, 13.061], [-3.482, 4.521, 13.853], [-3.449, 0.037, 13.842], [-8.895, 0.044, 13.846], [-3.486, -4.422, 13.831], [-6.196, -2.283, 13.853], [-6.181, -6.754, 13.829], [-6.174, 2.182, 13.847], [-6.202, 6.653, 13.844], [-7.746, -3.104, 14.645], [-2.247, 1.31, 14.663], [-7.684, 1.322, 14.588], [-2.302, -3.124, 14.56], [-5.033, 5.35, 14.674], [-4.949, 0.928, 14.66], [-4.977, -8.033, 14.572], [-5.023, -3.592, 14.566], [-14.81, 2.15, 16.553], [-12.743, -0.012, 16.586], [-10.601, -2.031, 16.629], [-13.883, 4.816, 16.716], [-15.724, -0.67, 16.552], [-13.547, -2.697, 16.712], [-16.914, 4.1, 16.539], [-16.414, -3.413, 16.743], [-14.39, -5.496, 16.691], [-17.809, 1.396, 16.729], [-11.864, 2.817, 16.736], [-15.299, -8.233, 16.737], [-18.612, -1.34, 16.54], [-15.268, 3.742, 18.926], [-13.21, 1.675, 18.966], [-11.135, -0.406, 18.972], [-14.438, 6.495, 18.979], [-16.101, 0.999, 18.945], [-14.044, -1.06, 18.932], [-11.909, -3.149, 18.972], [-16.963, -1.735, 18.939], [-14.829, -3.818, 19.02], [-12.726, -5.875, 18.978], [-17.761, -4.49, 19.032], [-15.682, -6.582, 19.023], [-19.058, 0.283, 18.978], [-15.73, 5.39, 21.32], [-13.638, 3.328, 21.32], [-11.546, 1.267, 21.32], [-9.453, -0.795, 21.32], [-16.566, 2.641, 21.32], [-14.474, 0.579, 21.32], [-12.382, -1.482, 21.32], [-17.403, -0.108, 21.32], [-15.311, -2.17, 21.32], [-13.219, -4.231, 21.32], [-18.24, -2.857, 21.32], [-16.148, -4.918, 21.32], [-14.056, -6.98, 21.32], [-14.893, 2.183, 23.673], [-12.801, 0.121, 23.673], [-10.709, -1.94, 23.673], [-14.056, 4.932, 23.673], [-15.73, -0.566, 23.673], [-13.638, -2.628, 23.673], [-16.985, 4.245, 23.673], [-16.566, -3.315, 23.673], [-14.474, -5.376, 23.673], [-17.822, 1.496, 23.673], [-11.964, 2.87, 23.673], [-15.311, -8.125, 23.673], [-18.658, -1.253, 23.673]]}, "structure_relaxed_by_DFT": {"cell_angstrom": [[-5.439, 8.934, 0.0], [-5.439, -8.934, 0.0], [0.0, 0.0, 29.173]], "elements": ["O", "O", "O", "O", "O", "O", "O", "O", "Ru", "Ru", "Ru", "Ru", "Ru", "Ru", "Ru", "Ru", "O", "O", "O", "O", "O", "O", "O", "O", "O", "O", "O", "O", "O", "O", "O", "O", "Ru", "Ru", "Ru", "Ru", "Ru", "Ru", "Ru", "Ru", "O", "O", "O", "O", "O", "O", "O", "O", "O", "O", "O", "O", "O", "O", "O", "O", "Ru", "Ru", "Ru", "Ru", "Ru", "Ru", "Ru", "Ru", "O", "O", "O", "O", "O", "O", "O", "O", "O", "O", "O", "O", "O", "O", "O", "O", "Ru", "Ru", "Ru", "Ru", "Ru", "Ru", "Ru", "Ru", "O", "O", "O", "O", "O", "O", "O", "O", "Ag", "Ag", "Ag", "Ag", "Ag", "Ag", "Ag", "Ag", "Ag", "Ag", "Ag", "Ag", "Ag", "Ag", "Ag", "Ag", "Ag", "Ag", "Ag", "Ag", "Ag", "Ag", "Ag", "Ag", "Ag", "Ag", "Ag", "Ag", "Ag", "Ag", "Ag", "Ag", "Ag", "Ag", "Ag", "Ag", "Ag", "Ag", "Ag", "Ag", "Ag", "Ag", "Ag", "Ag", "Ag", "Ag", "Ag", "Ag", "Ag", "Ag", "Ag", "Ag"], "positions_angstrom": [[-4.715, 7.638, 5.501], [-4.715, 3.171, 5.501], [-4.715, -5.763, 5.501], [-4.715, -1.296, 5.501], [-7.435, -0.942, 5.5], [-7.435, -5.409, 5.5], [-7.435, 3.525, 5.5], [-1.996, -0.942, 5.5], [-3.49, 4.348, 6.234], [-3.49, -0.119, 6.234], [-8.929, -0.119, 6.234], [-3.49, -4.586, 6.234], [-6.209, -2.117, 6.234], [-6.209, -6.584, 6.234], [-6.209, 2.35, 6.234], [-6.209, 6.817, 6.234], [-7.848, -3.133, 6.985], [-2.409, 1.334, 6.985], [-7.848, 1.334, 6.985], [-2.409, -3.133, 6.985], [-5.129, 5.364, 6.985], [-5.129, 0.897, 6.985], [-5.129, -8.037, 6.985], [-5.129, -3.57, 6.985], [-6.439, -1.361, 7.987], [-6.439, -5.828, 7.987], [-6.439, 3.106, 7.987], [-0.999, -1.361, 7.987], [-9.158, -0.874, 7.987], [-3.719, 3.593, 7.987], [-3.719, -5.341, 7.987], [-3.719, -0.874, 7.987], [-5.311, 4.484, 8.744], [-5.311, 0.017, 8.744], [-10.75, 0.017, 8.744], [-5.311, -4.45, 8.744], [-8.031, -2.252, 8.743], [-2.591, 2.215, 8.743], [-8.031, 2.215, 8.743], [-2.591, -2.252, 8.743], [-4.193, 5.831, 9.532], [-4.193, 1.364, 9.532], [-9.632, 1.364, 9.532], [-4.193, -3.103, 9.532], [-6.912, -3.598, 9.532], [-1.473, 0.869, 9.532], [-6.912, 0.869, 9.532], [-6.912, 5.336, 9.532], [-8.196, -1.371, 10.522], [-2.758, 3.096, 10.524], [-8.196, 3.091, 10.52], [-2.76, -1.373, 10.52], [-5.476, -0.859, 10.522], [-5.48, -5.327, 10.523], [-5.475, 3.606, 10.523], [-5.478, 8.072, 10.521], [-7.09, -4.472, 11.318], [-1.65, -0.006, 11.308], [-7.084, -0.008, 11.314], [-7.086, 4.455, 11.309], [-4.366, 6.709, 11.314], [-4.366, 2.243, 11.317], [-4.368, -6.696, 11.307], [-4.372, -2.224, 11.314], [-5.98, -3.082, 12.064], [-5.972, -7.559, 12.048], [-5.961, 1.374, 12.075], [-5.962, 5.839, 12.064], [-8.69, -3.603, 12.072], [-3.245, 0.864, 12.07], [-8.688, 0.851, 12.06], [-3.253, -3.616, 12.043], [-10.001, -1.369, 13.08], [-4.56, 3.111, 13.079], [-4.565, -5.833, 13.06], [-4.564, -1.354, 13.07], [-7.277, -0.871, 13.071], [-7.286, -5.337, 13.082], [-7.284, 3.588, 13.067], [-1.843, -0.866, 13.06], [-3.486, 4.52, 13.836], [-3.457, 0.034, 13.833], [-8.907, 0.042, 13.832], [-3.481, -4.433, 13.816], [-6.191, -2.27, 13.844], [-6.195, -6.746, 13.817], [-6.183, 2.192, 13.844], [-6.21, 6.663, 13.817], [-7.746, -3.108, 14.59], [-2.27, 1.331, 14.6], [-7.712, 1.338, 14.541], [-2.305, -3.119, 14.502], [-5.041, 5.352, 14.616], [-4.973, 0.905, 14.61], [-4.996, -8.03, 14.526], [-5.013, -3.584, 14.511], [-14.826, 2.156, 16.486], [-12.766, -0.022, 16.496], [-10.595, -2.024, 16.529], [-13.88, 4.797, 16.646], [-15.744, -0.692, 16.428], [-13.542, -2.694, 16.631], [-16.927, 4.067, 16.399], [-16.422, -3.43, 16.666], [-14.392, -5.498, 16.542], [-17.816, 1.384, 16.659], [-11.862, 2.8, 16.629], [-15.293, -8.246, 16.662], [-18.623, -1.339, 16.407], [-15.284, 3.738, 18.815], [-13.209, 1.672, 18.838], [-11.151, -0.402, 18.852], [-14.438, 6.499, 18.842], [-16.099, 0.995, 18.827], [-14.058, -1.056, 18.819], [-11.891, -3.151, 18.839], [-16.969, -1.731, 18.809], [-14.814, -3.825, 18.893], [-12.735, -5.859, 18.843], [-17.76, -4.499, 18.913], [-15.677, -6.572, 18.886], [-19.055, 0.276, 18.869], [-15.718, 5.39, 21.158], [-13.626, 3.328, 21.158], [-11.534, 1.267, 21.158], [-9.442, -0.795, 21.158], [-16.555, 2.641, 21.158], [-14.463, 0.579, 21.158], [-12.371, -1.482, 21.158], [-17.392, -0.108, 21.158], [-15.3, -2.17, 21.158], [-13.208, -4.231, 21.158], [-18.229, -2.857, 21.158], [-16.137, -4.918, 21.158], [-14.045, -6.98, 21.158], [-14.882, 2.183, 23.511], [-12.79, 0.121, 23.511], [-10.697, -1.94, 23.511], [-14.045, 4.932, 23.511], [-15.718, -0.566, 23.511], [-13.626, -2.628, 23.511], [-16.974, 4.245, 23.511], [-16.555, -3.315, 23.511], [-14.463, -5.377, 23.511], [-17.81, 1.496, 23.511], [-11.953, 2.87, 23.511], [-15.3, -8.126, 23.511], [-18.647, -1.253, 23.511]]}, "run_times": ["search of a film's placings with PET-MAD (148 atoms): 55 s on 16 vCPUs (Intel Xeon).", "r²SCAN+rVV10 relaxation of a slab, 5 runs (52 to 148 atoms): 54 to 397 s each on 16 vCPUs (AMD EPYC)."]}